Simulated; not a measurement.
{"formula": "CuGaBrCl3", "space_group": "P1", "property": "lattice thermal conductivity", "of": {"temperature_K": 300}, "method": {"name": "the phonons' Boltzmann equation with three-phonon, four-phonon and isotope scattering, and wave-like tunnelling between branches, on forces from r²SCAN+rVV10", "program": "The DFT code, phono3py 4.13 and FourPhonon 1.3, with our own scripts for the force constants", "known_error": "In our test of r²SCAN near 300 K on 7 crystals with such strongly damped phonons, it was typically a factor of 1.4 from the measured value, and mostly too low."}, "notes": ["Br and Cl are ordered here on sites with like surroundings, over which a real sample may mix them at random. The conductivity is the ordered model's. Scattering by disorder is left out, so the disordered alloy's may be several times lower, above all where it mixes unlike masses.", "The conductivity is a mean over directions, for the perfect lattice as it is at 0 K, whether or not that survives to this temperature.", "The force constants were fitted to the forces in 296 randomly displaced supercells, with Born charges found by perturbation theory with r²SCAN.", "The strongest bonds set the cubic forces' share, which says little of a loosely held atom.", "The carriers' medians are weighted by the heat that each mode carries, and that of the free path needn't be the product of the other two. These medians follow whichever modes still carry the heat, so more scattering can raise them.", "Branches are counted from the lowest at each wavevector.", "The phonons' mesh has 2,145 wavevectors, and a listed mode's share of the heat is that of all its equivalent wavevectors together. The modes nearest Γ also stand for the longer waves that the mesh misses, so their shares, and those of the lowest frequencies, depend on the mesh. The four-phonon rates are sampled at random, so the lifetime and share of a mode that is scattered mostly that way can be far off.", "Tunnelling between branches is in the conductivity, and is left out of the shares of the heat and of the medians.", "An element's sites are numbered in the order in which the structure lists them.", "Wavevectors q are in the reciprocal axes of the conventional cell.", "The remaining notes are on the crystal's structure and ground state.", "r²SCAN binds monovalent Cu in halides too weakly against divalent Cu and the metal, by 0.3 to 0.5 eV for each Cu atom in our tests against measurement. So it makes the real CuCl, CuBr and CuI unstable, and halides with less Cu too stable.", "r²SCAN+rVV10 puts Cu's and Ag's filled d levels too high, so such a compound's gap is typically 1 to 2 eV too narrow, and can close."], "caution": "Some of these results are doubtful; see the notes after them.", "values": {"conductivity_W_per_m_K": 0.8, "conductivity_by_axis_W_per_m_K": {"a": 0.63, "b": 0.63, "c": 0.96}, "principal_conductivities_W_per_m_K": [0.6, 0.66, 1.1], "isotopically_pure_conductivity_W_per_m_K": 0.8, "conductivity_in_100_nm_grains_W_per_m_K": 0.65, "conductivity_by_axis_within_one_100_nm_grain_W_per_m_K": {"a": 0.52, "b": 0.52, "c": 0.78}, "frequency_below_which_heat_is_carried_in_100_nm_grains_cm-1": {"50%": 29, "90%": 46}, "percent_of_heat_by_the_lowest_three_branches_in_100_nm_grains": 94, "lattice_thermal_diffusivity_mm2_per_s": 0.51, "isochoric_heat_capacity_MJ_per_m3_K": 1.57, "heat_carriers": {"median_free_path_nm": 15, "median_speed_km_per_s": 1.7, "median_lifetime_ps": 8.3, "percent_of_heat_capacity_that_carries_half_the_heat": 0.88}, "frequency_below_which_heat_is_carried_cm-1": {"50%": 27, "90%": 44}, "percent_of_heat_by_frequency_cm-1": {"0 to 10": 9, "10 to 20": 26, "20 to 30": 25, "30 to 40": 25, "40 to 50": 10, "50 to 60": 2, "over 60": 4}, "percent_of_heat_by_branch": {"1": 37, "2": 33, "3": 25, "4": 1, "5": 1, "6": 1, "7 to 18": 3}, "modes_that_carry_the_most_heat": [{"branch": 3, "at": "q = (1/13, 0, 0)", "equivalent_wavevectors": 2, "frequency_cm-1": 15, "speed_km_per_s": 3.0, "lifetime_ps": 31, "percent_of_heat": 1.9}, {"branch": 3, "at": "q = (0, 0, 1/11)", "equivalent_wavevectors": 2, "frequency_cm-1": 18, "speed_km_per_s": 3.0, "lifetime_ps": 31, "percent_of_heat": 1.8}, {"branch": 1, "at": "q = (1/13, 0, 0)", "equivalent_wavevectors": 2, "frequency_cm-1": 8, "speed_km_per_s": 2.2, "lifetime_ps": 48, "percent_of_heat": 1.6}, {"branch": 3, "at": "q = (0, 1/15, 0)", "equivalent_wavevectors": 2, "frequency_cm-1": 14, "speed_km_per_s": 3.1, "lifetime_ps": 24, "percent_of_heat": 1.4}, {"branch": 1, "at": "q = (0, 1/15, 0)", "equivalent_wavevectors": 2, "frequency_cm-1": 7, "speed_km_per_s": 1.8, "lifetime_ps": 70, "percent_of_heat": 1.4}, {"branch": 3, "at": "q = (0, 1/15, 1/11)", "equivalent_wavevectors": 2, "frequency_cm-1": 17, "speed_km_per_s": 3.0, "lifetime_ps": 23, "percent_of_heat": 1.4}, {"branch": 3, "at": "q = (1/13, 0, 1/11)", "equivalent_wavevectors": 2, "frequency_cm-1": 19, "speed_km_per_s": 3.2, "lifetime_ps": 16, "percent_of_heat": 1.1}, {"branch": 2, "at": "q = (1/13, 0, 0)", "equivalent_wavevectors": 2, "frequency_cm-1": 10, "speed_km_per_s": 2.1, "lifetime_ps": 37, "percent_of_heat": 1.1}], "heat_capacity_weighted_anharmonic_linewidth_percent_of_frequency": 7.4, "that_linewidth_without_four_phonon_scattering_percent": 3.9, "cubic_forces_at_classical_thermal_displacements_percent_of_harmonic": 23, "four_phonon_percent_of_heat_carrying_phonons_scattering": 23, "tunnelling_percent_of_conductivity": 12}, "structure": {"cell": {"a": 5.367, "b": 5.351, "c": 6.341, "alpha": 65.41, "beta": 66.13, "gamma": 90.4}, "sites": [["Cu", "1a", 0, 0, 0], ["Ga", "1a", 0.7646, 0.2513, 0.4912], ["Br", "1a", 0.3955, 0.8615, 0.7453], ["Cl", "1a", 0.1255, 0.1408, 0.2469], ["Cl", "1a", 0.6435, 0.6071, 0.2458], ["Cl", "1a", 0.8793, 0.3727, 0.7369]], "relaxed_in": "r²SCAN+rVV10", "starting_structure": "a calculated one from the Open Quantum Materials Database"}, "ground_state": {"method": "r²SCAN+rVV10", "program": "dft", "energy_above_hull_meV_per_atom": 2, "magnetic_order": "none"}, "notes_on_the_results": {"notes": ["The direction of the lowest principal value lies 44° from a.", "The conductivity would be 30% higher without four-phonon scattering, and unchanged in the relaxation-time approximation.", "Our own correction for the longest sound waves, which phono3py's mesh samples poorly, gives 10% of the conductivity.", "The grains' walls are taken to scatter every phonon. The conductivity in grains includes 0.10 W/(m K) of tunnelling, which was calculated again with the walls' scattering added to the modes' widths. The values by axis within one grain include tunnelling.", "Tunnelling isn't calculated again for the mean values without four-phonon scattering and with one isotope of each element, but is held at 0.10 W/(m K).", "By the fitted force constants, the lowest optical mode at Γ is 55 cm⁻¹, with 41% of its kinetic energy on Br, 33% on Cu and 25% on Cl (19% on Cl3); and the lowest mode of the waves that double the cell, at q = (1/2, 0, 1/2), is 29 cm⁻¹, with 29% of its kinetic energy on Br, 29% on Cu, 23% on Cl (13% on Cl2) and 19% on Ga. Under 40 cm⁻¹ the fit can be off by tens of cm⁻¹, and can hide a weak instability. A mode can be low because its atoms are heavy, so these shares needn't show which atom is held most loosely.", "At 300 K its phonons are strongly damped. Heat then also shifts their frequencies, which is left out, and can change the value by a third or more.", "A separate calculation of its harmonic spectrum, by frozen waves, found no imaginary mode at its own wavevectors."]}, "run_times": {"this_property": ["Drawing of randomly displaced supercells: 2 s on 4 vCPUs (AMD EPYC).", "r²SCAN+rVV10 single point, 296 runs: from 9 s (18 atoms, 4 k-points) to 43 s (30 atoms, 2×2×2 k-mesh) on 4 vCPUs (Intel Xeon), summing to 97 min.", "r²SCAN+rVV10 single point, 4 runs (30 atoms): from 10 s (9 k-points) to 15 s (12 k-points) on 16 vCPUs (Intel Xeon), summing to 47 s.", "r²SCAN DFPT permittivity and Born charges with their ground state (6 atoms, 120 k-points, further k-points of its own for the field's response): 24 s on 16 vCPUs (Intel Xeon).", "phono3py and FourPhonon, phonon Boltzmann transport with three-phonon scattering and randomly sampled four-phonon processes, after a fit of force constants to given forces (6 atoms, 2,145 three-phonon q-points): 8.8 min on 16 vCPUs (Intel Xeon).", "Together these used 9.1 vCPU-hours."]}}